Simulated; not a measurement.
{"formula": "CsCrBr3", "space_group": "C2/c", "property": "effective masses", "method": {"name": "r²SCAN+U+rVV10 without spin–orbit coupling or phonons, as the bare bands' conductivity masses, averaged over each edge's carriers at 300 K", "program": "The DFT code and BoltzTraP2 26.3.1"}, "notes": ["A carrier's mass is the harmonic mean over directions.", "The distance to the next band is the least at one k-point, among the states within 0.1 eV of the edge.", "The moments are held in their order, which a real crystal may have lost at 300 K. Another order, even of nearly the same energy, can halve or double a heavy mass.", "Values are capped at 50 mₑ. A heavier mass is only rough, and the interpolation's noise can make it far too light.", "These masses can depend strongly on the U, and with the same U two codes differed by a quarter in one of our tests. Real carriers in such a crystal may hop as small polarons, which are left out.", "Coordinates of k are in the reciprocal axes of the conventional cell.", "The remaining notes are on the crystal's structure and ground state.", "In our tests on five chlorides and bromides, the gap in r²SCAN with a U was up to 1.5 eV too narrow.", "r²SCAN+U+rVV10 can choose the wrong magnetic order, or give one to a crystal that really has none.", "With a U, an order of the d orbitals can distort a crystal far more than it really does."], "caution": "Some of these results are doubtful; see the notes after them.", "values": {"electron_mass_mₑ": 4.1, "electron_masses_by_direction_mₑ": {"along b": 2.0, "along a": 4.4, "along c": "over 50"}, "electron_density_of_states_mass_mₑ": 8.3, "effective_density_of_conduction_states_at_300_K_per_cm3": 6e+20, "conduction_bottom_at": "zone-boundary point k = (0.5, 0.5, −0.5)", "distance_to_the_next_conduction_band_of_its_spin_eV": 2.08, "hole_mass_mₑ": 6.2, "hole_masses_by_direction_mₑ": {"along b": 4.1, "along a": 4.5, "normal to the ab plane": 44}, "hole_density_of_states_mass_mₑ": 8.5, "effective_density_of_valence_states_at_300_K_per_cm3": 6.2e+20, "valence_top_at": "zone-boundary point k = (0, 0, 0.5)", "distance_to_the_next_valence_band_of_its_spin_eV": 1.03}, "structure": {"cell": {"a": 7.595, "b": 12.89, "c": 6.448, "beta": 92.05}, "sites": [["Cs", "4e", 0, 0.3364, 0.25], ["Cr", "4a", 0, 0, 0], ["Br", "4e", 0, 0.8428, 0.25], ["Br", "8f", 0.2474, 0.0852, 0.2187]], "relaxed_in": "r²SCAN+U+rVV10 (U = 1 eV on Cr)", "starting_structure": "a measured one from the Crystallography Open Database"}, "ground_state": {"method": "r²SCAN+U+rVV10", "program": "dft", "energy_above_hull_meV_per_atom": 0, "magnetic_order": "antiferromagnetic"}, "notes_on_the_results": {"notes": ["Electrons, whose edge lies at the zone-boundary point k = (0.5, 0.5, −0.5): 1.97 mₑ along b, 4.39 along a and 180 along c, with a harmonic mean of 4.05. Their density-of-states mass, with all bands and valleys, is 8.34 mₑ. At the edge's own wavevector, the next band of its spin lies 2.22 eV higher. Among the states within 0.1 eV of the edge, that vertical distance falls to about 2.08 eV.", "HSE06 puts the conduction bottom at zone-boundary point k = (0.5, 0.5, 0), so the electrons' masses may differ from these.", "The gap of these bands, 1.28 eV, is well under HSE06's, 2.80, but HSE06 can overstate the gaps of such compounds, so either may be the nearer.", "The remaining notes are on the crystal's structure and ground state.", "The crystal's relaxation began in space group P6_3mc with 10 atoms in the primitive cell, and didn't keep that symmetry."], "on_the_method": {"known_error": "We have no test on magnets or on bands as narrow as its electrons' and holes', whose masses depend strongly on the functional and the U, and whose real carriers often hop as small polarons."}}, "run_times": {"this_property": ["r²SCAN+U+rVV10 single point with band energies, 6 runs (10 atoms, 120 k-points, spin-polarised): from 22 s (bands at 2 k-points) to 89 s (bands at 273 k-points) on 16 vCPUs (AMD EPYC), summing to 6.0 min.", "BoltzTraP2, band interpolation and Boltzmann transport (10 atoms, 4 bands, 615 irreducible k-points): 6 s on 4 vCPUs (Intel Xeon).", "Together these used 97 vCPU-minutes."]}}